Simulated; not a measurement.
{"formula": "Y2ZnGe", "space_group": "P2_1/m", "property": "orbital make-up of the electronic states", "method": {"name": "r²SCAN, with Löwdin's projections of the states", "program": "our DFT code", "known_error": "In our tests on 61 crystals, our DFT code and VASP agreed within 0.05 eV on a centre and 1 point on a share nine times in ten, but another choice of orbitals often changes a share by 10 to 60% of itself, and typically moves a centre by 0.1 eV, or by 0.3 for an early metal's d and 0.7 for a metal's p."}, "notes": ["Our DFT code projects the states on free atoms' orbitals, made orthogonal by Löwdin's method, and our own script averages over energy, so counts and shares are approximate.", "A shell's centre is the mean energy of the middle 80% of its filled states, over all its element's atoms, and its marks are the means around their 10% and 90% points. Its count includes its share of the bonds, so a formally empty shell has one too.", "In our tests against measurement (in arXiv:1505.05245 and arXiv:2007.11150), r²SCAN put the d states of Zn and Cd 1.6 to 3.2 eV too high.", "Energies are from the Fermi level, and states are counted down to −17 eV. A shell may have gaps between its marks, so its centre is a mean and needn't be a level. Weight in a distant band can pull a mark far out, and the centre too.", "Densities of states are of both spins, and are converged to about 5%, except beside narrow peaks and in dips. Those at the Fermi level are averaged over about 0.1 eV, so beside a steep edge they take in its tail.", "The rest of the states lies in shells that aren't named, such as most elements' outer s, or in no orbital, as between the atoms. Most metals' empty p shells aren't projected on, so their neighbours' counts and shares take in part of that weight.", "The d shell of Y is wide enough to take in part of the neighbours' states, so its weight in the filled states and at the Fermi level can be too high."], "caution": "The crystal's structure or ground state is in some doubt; see the notes after the results.", "structure": {"cell": {"a": 5.803, "b": 4.074, "c": 8.34, "beta": 108.99}, "sites": [["Y", "2e", 0.2106, 0.25, 0.4287], ["Y", "2e", 0.7117, 0.25, 0.9302], ["Zn", "2e", 0.639, 0.25, 0.286], ["Ge", "2e", 0.1389, 0.25, 0.7882]], "relaxed_in": "r²SCAN", "starting_structure": "a calculated one from the Alexandria database"}, "values": {"filled_shells": {"Y 4d": {"electrons_per_atom": 2.1, "centre_eV": -1.6, "lower_mark_eV": -5.9, "upper_mark_eV": -0.2}, "Zn 3d": {"electrons_per_atom": 9.9, "centre_eV": -7.12, "lower_mark_eV": -7.2, "upper_mark_eV": -7.0}, "Ge 4s": {"electrons_per_atom": 1.4, "centre_eV": -8.51, "lower_mark_eV": -9.4, "upper_mark_eV": -4.7}, "Ge 4p": {"electrons_per_atom": 3.5, "centre_eV": -2.22, "lower_mark_eV": -4.7, "upper_mark_eV": -0.8}}, "states_at_the_fermi_level_per_eV_per_atom": 0.61, "mean_states_per_eV_per_atom_in_ranges_from_the_fermi_level": {"−1.5 to 0 eV": 0.72, "−0.3 to 0 eV": 0.85, "0 to 0.3 eV": 0.55, "0 to 1.5 eV": 0.56}, "shares_at_the_fermi_level_percent": {"Y 4d": 78, "Ge 4p": 6, "Zn 3d": 1, "the rest": 16}, "states_at_the_fermi_level_per_eV_per_atom_of_its_element": {"Y 4d": 0.95, "Zn 3d": 0.013, "Ge 4s": 0.009, "Ge 4p": 0.14}}, "ground_state": {"method": "r²SCAN", "program": "our DFT code", "energy_above_hull_meV_per_atom": 49, "magnetic_order": "ferromagnetic", "kind_of_order_is_decided_in_this_method": false}, "notes_on_the_results": {"notes": ["Within 1.5 eV of the Fermi level the density of states, per eV and atom and averaged over about 0.1 eV, is highest (1.05) at −0.30 eV. It stays above half of that from −0.53 to +1.18 eV. Within 1.5 eV of the Fermi level it is lowest (0.42) at the upper end of that range.", "The remaining notes are on the crystal's structure and ground state.", "DFT often gives a metal weak moments that the real one lacks, so this one's may not be real."]}, "run_times": {"this_property": ["Our DFT code, r²SCAN single point with density of states (8 atoms, 315 k-points, 1,728-point k-mesh for the density of states, spin-polarised): 81 s on 16 vCPUs (AMD EPYC)."]}}